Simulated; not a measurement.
{"formula": "Y8CTe4S3", "space_group": "R-3m", "property": "electric field gradients and quadrupole couplings", "method": {"name": "r²SCAN", "program": "dft", "known_error": "In our tests on 74 crystals, 83 quadrupole couplings of various elements lay typically 10% from the measured ones, and within 25% four times in five, though small ones can be far off."}, "notes": ["The gradients are for atoms at rest. Vzz is the tensor's principal value of largest size. A coupling is the size of eQVzz/h, for the isotope's tabulated quadrupole moment Q (Stone, IAEA, INDC(NDS)-0833, 2021). A site's number counts its element's sites in the structure's order.", "Spin–orbit coupling is left out, which can move the gradients at and beside Te. In our tests it moved some heavy elements' by next to nothing, and Bi's in Bi₂Se₃ by over half."], "caution": "Some of these results are doubtful; see the notes after them.", "structure": {"cell": {"a": 8.063, "c": 20.868}, "sites": [["Y", "6c", 0, 0, 0.2646], ["Y", "18h", 0.1533, 0.8467, 0.0657], ["C", "3a", 0, 0, 0], ["Te", "3b", 0, 0, 0.5], ["Te", "9d", 0.5, 0, 0.5], ["S", "9e", 0.5, 0, 0]], "relaxed_in": "r²SCAN", "starting_structure": "a calculated one from the Alexandria database"}, "values": {"sites": {"Y1": {"Vzz_1e21_V_per_m2": 1.16, "asymmetry": 0.0}, "Y2": {"Vzz_1e21_V_per_m2": -3.98, "asymmetry": 0.11}, "C": {"Vzz_1e21_V_per_m2": -0.02}, "Te1": {"Vzz_1e21_V_per_m2": 8.85, "asymmetry": 0.0}, "Te2": {"Vzz_1e21_V_per_m2": 9.46, "asymmetry": 0.57}, "S": {"Vzz_1e21_V_per_m2": -1.14, "asymmetry": 0.59, "Vzz_axis": "at 69° to its shortest bond (to Y)", "isotope": "33S", "quadrupole_coupling_size_MHz": 1.91, "highest_NQR_line_MHz": 1.01}}}, "ground_state": {"method": "r²SCAN", "program": "dft", "energy_above_hull_meV_per_atom": 20, "magnetic_order": "none"}, "notes_on_the_results": {"notes": ["By Löwdin's projections, S's p orbital along the axis of Vzz holds 1.60 electrons, and the two across it 1.56 each on average. These counts move charge from anions to cations, so they compare only between sites with like neighbours, and to about 0.03 electron. In our tests an imbalance of under 0.2 electron followed the gradient poorly.", "At Y1, Y2, C, Te1 and Te2, a coarser mesh of k-points may change the gradient by up to a quarter, or by 0.04 × 10²¹ V/m² where it is small.", "At C the asymmetry comes out as 0.00. Only Vzz is given as a value, and it shows only that the gradient is near zero, since in a metal so small a one may be mostly the k-mesh's noise."]}, "run_times": {"this_property": ["r²SCAN single point with electric field gradients, 2 runs (16 atoms): 7 s (6×6×6 k-mesh) and 9 s (8×8×8 k-mesh) on 16 vCPUs (AMD EPYC).", "r²SCAN single point (16 atoms, 700 k-points): 44 s on 16 vCPUs (Intel Xeon).", "Together these used 16 vCPU-minutes."]}}